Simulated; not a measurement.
{"formula": "Y8AsP3S4", "space_group": "R-3m", "property": "orbital make-up of the electronic states", "method": {"name": "r²SCAN, with Löwdin's projections of the states", "program": "our DFT code", "known_error": "In our tests on 61 crystals, our DFT code and VASP agreed within 0.05 eV on a centre and 1 point on a share nine times in ten, but another choice of orbitals often changes a share by 10 to 60% of itself, and typically moves a centre by 0.1 eV, or by 0.3 for an early metal's d and 0.7 for a metal's p."}, "notes": ["Our DFT code projects the states on free atoms' orbitals, made orthogonal by Löwdin's method, and our own script averages over energy, so counts and shares are approximate.", "A shell's centre is the mean energy of the middle 80% of its filled states, over all its element's atoms, and its marks are the means around their 10% and 90% points. Its count includes its share of the bonds, so a formally empty shell has one too.", "Energies are from the Fermi level, and states are counted down to −17 eV. A shell may have gaps between its marks, so its centre is a mean and needn't be a level. Weight in a distant band can pull a mark far out, and the centre too.", "Densities of states are of both spins, and are converged to about 5%, except beside narrow peaks and in dips. Those at the Fermi level are averaged over about 0.1 eV, so beside a steep edge they take in its tail.", "The rest of the states lies in shells that aren't named, such as most elements' outer s, or in no orbital, as between the atoms. Most metals' empty p shells aren't projected on, so their neighbours' counts and shares take in part of that weight.", "The d shell of Y is wide enough to take in part of the neighbours' states, so its weight in the filled states and at the Fermi level can be too high."], "values": {"filled_shells": {"Y 4d": {"electrons_per_atom": 2.0, "centre_eV": null, "lower_mark_eV": null, "upper_mark_eV": -0.5}, "As 4s": {"electrons_per_atom": 1.5, "centre_eV": -11.47, "lower_mark_eV": -11.6, "upper_mark_eV": -10.7}, "As 4p": {"electrons_per_atom": 3.9, "centre_eV": -3.25, "lower_mark_eV": -4.6, "upper_mark_eV": -2.5}, "P 3p": {"electrons_per_atom": 4.0, "centre_eV": -3.39, "lower_mark_eV": -4.6, "upper_mark_eV": -2.6}, "S 3p": {"electrons_per_atom": 4.7, "centre_eV": -5.19, "lower_mark_eV": -6.0, "upper_mark_eV": -3.9}}, "states_at_the_fermi_level_per_eV_per_atom": 0.32, "mean_states_per_eV_per_atom_in_ranges_from_the_fermi_level": {"−1.5 to 0 eV": 0.16, "−0.3 to 0 eV": 0.3, "0 to 0.3 eV": 0.3, "0 to 1.5 eV": 0.47}, "shares_at_the_fermi_level_percent": {"Y 4d": 82, "S 3p": 6, "P 3p": 4, "As 4p": 2, "the rest": 6}, "states_at_the_fermi_level_per_eV_per_atom_of_its_element": {"Y 4d": 0.52, "As 4s": 0.002, "As 4p": 0.088, "P 3p": 0.073, "S 3p": 0.072}}, "structure": {"cell": {"a": 7.964, "c": 19.494}, "sites": [["Y", "6c", 0, 0, 0.2532], ["Y", "18h", 0.1642, 0.8358, 0.5854], ["As", "3a", 0, 0, 0], ["P", "9e", 0.5, 0, 0], ["S", "3b", 0, 0, 0.5], ["S", "9d", 0.5, 0, 0.5]], "relaxed_in": "r²SCAN", "starting_structure": "a calculated one from the Alexandria database"}, "ground_state": {"method": "r²SCAN", "program": "our DFT code", "energy_above_hull_meV_per_atom": 4, "magnetic_order": "none"}, "notes_on_the_results": {"notes": ["Part of Y 4d lies far down, among the s bands, which pull its lower mark down to −10.3 eV, and can pull its centre too, which comes out at −3.96 eV, so neither is given as a value.", "Within 1.5 eV of the Fermi level the density of states, per eV and atom and averaged over about 0.1 eV, is highest (0.74) at the upper end of that range. Within 1.5 eV of the Fermi level it is lowest (0.034) at the lower end of that range."]}, "run_times": {"this_property": ["Our DFT code, r²SCAN single point with density of states (16 atoms, 6×6×6 k-mesh, 10×10×10 k-mesh for the density of states): 34 s on 16 vCPUs (AMD EPYC)."]}}